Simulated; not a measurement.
{"formula": "Sr2V3O9", "space_group": "Cc", "property": "phonon spectrum", "method": {"name": "harmonic phonons by finite displacements in r²SCAN+U", "program": "The DFT code for the forces and phonopy 4.13 for the interpolation, with our own scripts for the force constants and sums", "known_error": "In our tests of r²SCAN on magnetic insulators, mostly with a U, the highest optical frequency at Γ, without any longitudinal shift, was typically 1% from the measured one and at worst 35% (17 crystals), and the entropy, which lacks the spins' part, up to 22% too low (4)."}, "notes": ["The force constants are from frozen waves at 8 distinct wavevectors, on a superlattice that is at least 13 Å across.", "Its magnetic state has less symmetry than its space group, as has any distortion that comes with it, which can split modes, and where it makes two kinds of one named point, the softer is listed.", "The LO–TO splitting is from Born charges and ε∞ found by perturbation theory with PBEsol+U, on the crystal as relaxed in PBEsol+U, with a U of 2.4 eV on V, so the longitudinal modes and the highest frequency are less sure than the rest.", "The optical frequencies at Γ are without the shift of the longitudinal modes.", "The sums over the modes are given whether or not the crystal survives to each temperature, and leave out anharmonicity, thermal expansion and the spins' part.", "An instability between the calculated wavevectors could be missed, as could a weak one to a uniform strain.", "The Debye temperature is that of a Debye spectrum with the same mean frequency, and can lie far from the usual one, which rests on the sound waves.", "Wavevectors q are in the reciprocal axes of the conventional cell. After ≡ comes the shortest equivalent one.", "The remaining notes are on the crystal's structure and ground state.", "r²SCAN+U can choose the wrong magnetic order, or give one to a crystal that really has none.", "A U can give moments to a compound with one d electron that really has none, as it does the metal SrVO₃, and VO₂, whose ions really pair."], "caution": "Some of these results are doubtful; see the notes after them.", "values": {"has_imaginary_modes": null, "highest_frequency_cm-1": 979, "optical_frequencies_at_gamma_cm-1": [36, 68, 70, 77, 85, 98, 104, 109, 113, 122, 124, 127, 127, 140, 141, 144, 147, 151, 170, 170, 173, 177, 181, 191, 199, 200, 203, 211, 215, 224, 226, 239, 250, 258, 262, 266, 271, 279, 298, 298, 304, 320, 320, 330, 344, 350, 354, 358, 370, 372, 380, 386, 389, 393, 398, 407, 414, 424, 427, 458, 463, 473, 485, 724, 743, 768, 771, 788, 801, 808, 837, 837, 848, 871, 880, 881, 907, 907, 921, 935, 974], "highest_longitudinal_frequency_at_gamma_cm-1": 976, "frequencies_at_zone_boundary_cm-1": {"q = (1, 0, 0) ≡ (0, 1, 0)": [14, 36, 51, 59, 68, 68, 76, 88, 90, 98, 109, 113, 120, 125, 127, 132, 134, 142, 144, 152, 158, 166, 170, 176, 178, 179, 188, 194, 205, 208, 215, 216, 232, 237, 245, 249, 257, 266, 270, 276, 283, 289, 305, 309, 309, 312, 322, 348, 350, 357, 365, 366, 373, 382, 385, 389, 396, 409, 410, 421, 424, 425, 460, 477, 478, 494, 726, 746, 772, 788, 797, 809, 819, 834, 846, 866, 875, 882, 887, 907, 908, 935, 953, 978], "q = (1/2, 1/2, 0)": [42, 65, 66, 74, 78, 79, 91, 93, 102, 109, 113, 115, 120, 130, 135, 138, 142, 146, 148, 150, 155, 162, 172, 173, 176, 182, 186, 190, 192, 196, 202, 208, 220, 227, 241, 251, 259, 264, 272, 278, 281, 288, 307, 308, 320, 326, 336, 337, 351, 357, 358, 370, 371, 376, 385, 391, 398, 405, 408, 410, 424, 427, 463, 472, 475, 480, 734, 737, 772, 791, 798, 802, 824, 827, 861, 864, 877, 880, 907, 908, 914, 938, 954, 963], "q = (0, 0, 1/2)": [47, 47, 72, 72, 85, 85, 100, 100, 109, 109, 112, 112, 124, 124, 130, 130, 142, 142, 147, 147, 162, 162, 164, 164, 173, 173, 185, 185, 195, 195, 212, 212, 225, 225, 247, 247, 266, 266, 281, 281, 289, 289, 302, 302, 320, 320, 337, 337, 353, 353, 364, 364, 372, 372, 388, 388, 402, 402, 418, 418, 431, 431, 454, 454, 477, 477, 753, 753, 777, 777, 786, 786, 824, 824, 870, 870, 878, 878, 909, 909, 924, 924, 954, 954], "q = (1, 0, 1/2) ≡ (0, 1, 1/2)": [48, 48, 77, 77, 87, 87, 90, 90, 102, 102, 107, 107, 127, 127, 131, 131, 143, 143, 153, 153, 160, 160, 167, 167, 178, 178, 185, 185, 204, 204, 211, 211, 222, 222, 244, 244, 266, 266, 274, 274, 287, 287, 298, 298, 316, 316, 339, 339, 356, 356, 363, 363, 371, 371, 383, 383, 397, 397, 430, 430, 434, 434, 452, 452, 493, 493, 746, 746, 777, 777, 787, 787, 822, 822, 868, 868, 880, 880, 906, 906, 911, 911, 966, 966], "q = (1/2, 1/2, 1/2)": [58, 63, 65, 76, 77, 80, 87, 90, 98, 103, 107, 118, 123, 126, 132, 137, 138, 143, 152, 155, 157, 160, 162, 174, 177, 179, 184, 193, 194, 197, 213, 219, 222, 229, 231, 242, 248, 264, 273, 277, 288, 292, 301, 308, 319, 330, 334, 338, 344, 346, 360, 371, 377, 380, 384, 392, 398, 403, 410, 414, 426, 446, 452, 462, 481, 497, 735, 753, 767, 783, 786, 798, 814, 832, 844, 853, 876, 882, 890, 912, 924, 935, 952, 975]}, "dispersion_cm-1": {"(ζ, 0, 0)": {"ζ = 0": [0, 0, 0, 36, 68, 70, 85, 90, 98, 104, 109, 113, 122, 124, 127, 128, 141, 143, 144, 151, 152, 170, 173, 175, 181, 185, 193, 199, 201, 203, 211, 215, 225, 226, 240, 250, 258, 264, 266, 272, 279, 298, 298, 304, 320, 327, 330, 344, 351, 358, 358, 372, 378, 386, 386, 390, 393, 398, 407, 414, 424, 427, 463, 469, 474, 485, 729, 743, 768, 788, 801, 807, 822, 837, 848, 871, 880, 880, 882, 907, 921, 934, 946, 974], "ζ = 1/2*": [37, 59, 74, 74, 77, 86, 91, 93, 102, 107, 112, 120, 121, 124, 135, 135, 142, 143, 152, 152, 157, 163, 169, 174, 178, 178, 188, 190, 195, 198, 203, 207, 219, 226, 243, 249, 258, 266, 272, 280, 281, 286, 307, 309, 321, 321, 337, 339, 352, 356, 361, 363, 374, 375, 384, 394, 396, 404, 408, 410, 423, 427, 466, 473, 475, 477, 735, 736, 772, 791, 799, 802, 825, 826, 861, 864, 875, 882, 907, 908, 914, 938, 956, 962], "ζ = 1": [14, 36, 51, 59, 68, 68, 76, 88, 90, 98, 109, 113, 120, 125, 127, 132, 134, 142, 144, 152, 158, 166, 170, 176, 178, 179, 188, 194, 205, 208, 215, 216, 232, 237, 245, 249, 257, 266, 270, 276, 283, 289, 305, 309, 309, 312, 322, 348, 350, 357, 365, 366, 373, 382, 385, 389, 396, 409, 410, 421, 424, 425, 460, 477, 478, 494, 726, 746, 772, 788, 797, 809, 819, 834, 846, 866, 875, 882, 887, 907, 908, 935, 953, 978]}, "(0, ζ, 0)": {"ζ = 0": [0, 0, 0, 36, 68, 70, 77, 85, 98, 104, 109, 113, 122, 124, 127, 127, 140, 144, 147, 151, 170, 171, 173, 177, 181, 184, 191, 200, 200, 204, 211, 216, 224, 226, 239, 250, 258, 262, 266, 271, 279, 298, 299, 307, 320, 320, 330, 350, 354, 357, 362, 370, 374, 380, 389, 393, 395, 400, 408, 414, 424, 427, 458, 473, 478, 493, 724, 747, 771, 788, 796, 808, 822, 837, 847, 864, 871, 881, 894, 907, 907, 935, 945, 976], "ζ = 1/2*": [14, 30, 39, 58, 67, 72, 79, 85, 86, 94, 101, 112, 117, 127, 129, 131, 141, 143, 147, 159, 164, 167, 168, 174, 179, 180, 192, 199, 201, 206, 212, 220, 225, 231, 238, 253, 256, 261, 270, 273, 282, 293, 303, 306, 315, 317, 326, 349, 354, 358, 359, 368, 375, 380, 387, 391, 397, 405, 410, 417, 423, 427, 459, 475, 478, 493, 725, 746, 771, 788, 797, 808, 821, 835, 846, 865, 873, 881, 891, 907, 907, 935, 949, 977], "ζ = 1": [14, 36, 51, 59, 68, 68, 76, 88, 90, 98, 109, 113, 120, 125, 127, 132, 134, 142, 144, 152, 158, 166, 170, 176, 178, 179, 188, 194, 205, 208, 215, 216, 232, 237, 245, 249, 257, 266, 270, 276, 283, 289, 305, 309, 309, 312, 322, 348, 350, 357, 365, 366, 373, 382, 385, 389, 396, 409, 410, 421, 424, 425, 460, 477, 478, 494, 726, 746, 772, 788, 797, 809, 819, 834, 846, 866, 875, 882, 887, 907, 908, 935, 953, 978]}, "(0, 0, ζ)": {"ζ = 0": [0, 0, 0, 36, 68, 70, 85, 88, 98, 104, 111, 114, 122, 124, 127, 131, 141, 144, 146, 147, 151, 170, 173, 176, 181, 187, 192, 199, 200, 203, 211, 215, 224, 226, 240, 250, 258, 263, 266, 274, 296, 298, 302, 304, 320, 320, 330, 344, 350, 358, 361, 371, 372, 380, 386, 393, 398, 403, 407, 414, 424, 427, 458, 463, 473, 485, 743, 758, 768, 783, 789, 801, 813, 837, 848, 871, 880, 880, 890, 907, 921, 934, 937, 974], "ζ = 1/4*": [22, 46, 49, 64, 74, 75, 90, 91, 97, 107, 108, 118, 120, 125, 135, 137, 141, 144, 145, 151, 154, 159, 162, 170, 177, 185, 185, 190, 198, 203, 212, 213, 225, 228, 240, 247, 262, 265, 268, 284, 294, 296, 302, 310, 312, 322, 331, 341, 354, 355, 361, 369, 371, 380, 382, 395, 396, 404, 410, 418, 427, 431, 454, 459, 475, 482, 746, 758, 771, 780, 789, 793, 819, 828, 863, 867, 878, 880, 902, 907, 922, 929, 941, 969], "ζ = 1/2": [47, 47, 72, 72, 85, 85, 100, 100, 109, 109, 112, 112, 124, 124, 130, 130, 142, 142, 147, 147, 162, 162, 164, 164, 173, 173, 185, 185, 195, 195, 212, 212, 225, 225, 247, 247, 266, 266, 281, 281, 289, 289, 302, 302, 320, 320, 337, 337, 353, 353, 364, 364, 372, 372, 388, 388, 402, 402, 418, 418, 431, 431, 454, 454, 477, 477, 753, 753, 777, 777, 786, 786, 824, 824, 870, 870, 878, 878, 909, 909, 924, 924, 954, 954]}}, "density_of_states": {"bin_width_cm-1": 50, "percent_of_modes": [1, 9, 12, 12, 8, 7, 8, 10, 6, 5, 0, 0, 0, 0, 2, 5, 3, 5, 4, 2]}, "mean_frequency_cm-1": 375, "mean_frequency_by_element_cm-1": {"Sr": 115, "V": 388, "O": 428}, "debye_temperature_of_the_mean_frequency_K": 719, "widest_gap_cm-1": 220, "branch_groups": [{"branches": 66, "range_cm-1": [0, 504], "kinetic_energy_percent": {"O": 61, "V": 21, "Sr": 18}}, {"branches": 18, "range_cm-1": [724, 979], "kinetic_energy_percent": {"O": 76, "V": 24}}], "zero_point_energy_meV_per_atom": 69.7, "vibrational_free_energy_meV_per_atom": {"50 K": 69, "100 K": 67, "200 K": 57, "298 K": 38, "600 K": -53, "1000 K": -229}, "vibrational_entropy_J_per_K_mol_atoms": {"50 K": 1.8, "100 K": 6.1, "200 K": 14.5, "298 K": 21.3, "600 K": 35.9, "1000 K": 47.9}, "isochoric_heat_capacity_J_per_K_mol_atoms": {"50 K": 3.7, "100 K": 8.9, "200 K": 15.3, "298 K": 18.7, "600 K": 22.7, "1000 K": 24.1}, "isochoric_specific_heat_at_298_K_J_per_g_K": 0.554, "mean_on_site_force_constant_N_per_m": {"Sr": 85, "V": 681, "O": 241}, "rms_displacement_along_one_axis_at_298_K_Å": null, "rms_displacement_along_one_axis_at_0_K_Å": null, "rms_displacement_by_axis_at_298_K_Å": null}, "structure": {"cell": {"a": 7.555, "b": 16.254, "c": 6.96, "beta": 119.86}, "sites": [["Sr", "4a", 0, 0.0483, 0], ["Sr", "4a", 0.0033, 0.3745, 0.5007], ["V", "4a", 0.0016, 0.4211, 0.0008], ["V", "4a", 0.0024, 0.1602, 0.5028], ["V", "4a", 0.22, 0.2448, 0.2195], ["O", "4a", 0.0023, 0.2126, 0.0093], ["O", "4a", 0.1161, 0.0988, 0.7289], ["O", "4a", 0.1435, 0.3601, 0.2379], ["O", "4a", 0.1646, 0.4821, 0.9722], ["O", "4a", 0.1702, 0.2236, 0.4726], ["O", "4a", 0.3343, 0.2746, 0.0279], ["O", "4a", 0.3381, 0.0193, 0.5319], ["O", "4a", 0.3618, 0.1388, 0.2616], ["O", "4a", 0.3885, 0.4025, 0.7794]], "relaxed_in": "r²SCAN+U (U = 1 eV on V)", "starting_structure": "a calculated one from the Materials Project"}, "ground_state": {"method": "r²SCAN+U", "program": "dft", "energy_above_hull_meV_per_atom": 0, "magnetic_order": "antiferromagnetic"}, "notes_on_the_results": {"notes": ["No mode is imaginary at the wavevectors that were calculated. Between them the interpolation dips to 19i cm⁻¹ in a few modes, which is probably its own error.", "The zone's boundary is listed only where a wave doubles the cell. The softest mode there has 53% of its kinetic energy on Sr and 39% on O. Sr moves furthest.", "The displacements are unsettled and may be far off, and the sums at 50 to 200 K are less sure than the rest, since they rest on the longest waves, which the interpolation makes too soft.", "A mode at Γ or on the zone's boundary is too soft, beside the calculation's noise, to be sure of its frequency or that it's real.", "The forces are those of its calculated antiferromagnetic order at 0 K.", "The dispersion's lines are in the reciprocal axes of the conventional cell, and run from Γ up to the wave that doubles the primitive cell. A point with * is interpolated, which is least sure for the lowest branches, and can make a real mode imaginary. At ζ = 0 the longitudinal modes have their shift for that direction. The moments make some equivalent directions unlike. Each line is only one of those, and its indices don't say which. Here the interpolation may well make the lowest modes too soft."]}, "run_times": {"this_property": ["r²SCAN+U single point, 757 runs (spin-polarised): from 51 s (56 atoms, 48 k-points) to 10 min (112 atoms, 24 k-points) on 16 vCPUs, summing to 43 h.", "PBEsol+U single point, 3 runs (56 atoms, spin-polarised): from 56 s (18 k-points) to 4.0 min (60 k-points) on 4 vCPUs, summing to 5.9 min.", "PBEsol+U search for the lowest filling of the orbitals (56 atoms, 4 k-points, spin-polarised, light settings): 71 s on 4 vCPUs (AMD EPYC 9R45).", "PBEsol+U relaxation (56 atoms, 18 k-points, spin-polarised, 6 steps): 44 s on 16 vCPUs (AMD EPYC).", "PBEsol+U single point with band energies (56 atoms, 60 k-points, bands at 68 k-points, spin-polarised): 3.8 min on 16 vCPUs (AMD EPYC).", "PBEsol+U single point with band energies (56 atoms, 60 k-points, bands at 29 k-points, spin-polarised): 8 s on one H100 GPU.", "PBEsol+U DFPT permittivity and Born charges with their ground state (56 atoms, 24 k-points, further k-points of its own for the field's response, spin-polarised): 6.9 min on 16 vCPUs (Intel Xeon 6975P-C).", "phonopy, phonon spectrum and thermal properties from given force constants (28 atoms): 15 s on 4 vCPUs (AMD EPYC).", "phonopy, phonon density of states from given force constants (28 atoms): 6 s on 4 vCPUs (AMD EPYC).", "phonopy, phonon dispersion from given force constants (28 atoms): 2 s on 4 vCPUs (AMD EPYC).", "Together these used 694 vCPU-hours and 8 s of an H100."]}}